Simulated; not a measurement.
{"formula": "Ba2IrPt3Sb4", "space_group": "P-4m2", "property": "optical response and colour of a metal", "method": {"name": "r²SCAN", "program": "dft", "known_error": "In our tests on 21 metals, its reflectance near 633 nm missed the measured one by 4 percentage points in the median, but by 19 to 28 in copper, TiN and AuAl₂, and in an earlier test by 38 in VN."}, "notes": ["The spectrum is that of independent particles, without local fields or spin–orbit coupling. The free electrons' damping isn't calculated, but taken as 0.1 eV. The transitions between bands are smeared by 0.1 eV, and their lifetimes, which would smooth peaks and dips, are left out.", "A reflectance is a flat surface's at normal incidence, and the colour is that of its mirror reflection in daylight. They and ε are means over polarisations. The film is free-standing and has that mean ε, and the sunlight is AM1.5G. The sphere is far smaller than the wavelength, and a value for a range is a mean over photon energy.", "The lowest plasmon is taken as the first energy at which ε₁ rises through zero with an ε₂ under 2, or under 5 if that zero is sharp. The strongest peak of energy loss can lie far higher. Over 8 eV ε₁ often grazes zero, so the plasmon can be many eV wide, and another zero could have counted. Its energy hasn't been tested against measurement."], "values": {"unscreened_plasma_energy_of_free_electrons_eV": 4.1, "least_unscreened_plasma_energy_over_polarisations_eV": 1.86, "polarisation_of_plasmon_and_onset": "across c", "lowest_plasmon_eV": 12.52, "interband_onset_eV": null, "reflectance_percent": {"450 nm": 37, "550 nm": 45, "633 nm": 50, "650 nm": 51}, "permittivity_at_633_nm": {"ε1": -2.4, "ε2": 12}, "interband_ε2": {"0.5 eV": 33, "0.75 eV": 26, "1 eV": 24, "1.25 eV": 25, "1.5 eV": 20, "2 eV": 12, "3 eV": 8.1, "5 eV": 8.5}, "plasmonic_quality_−ε1/ε2_at_633_nm": 0.2, "colour_CIELAB": {"L*": 73, "a*": 0, "b*": 9, "C*": 9}, "sunlight_absorbed_by_an_opaque_piece_percent": 46, "daylight_through_a_10_nm_film_percent": 38, "width_of_hyperbolic_range_eV": 0.0, "absorption_of_a_small_sphere_in_water_um2_per_um3": {"400 to 700 nm": 23, "700 to 1350 nm": 6.8}, "mean_interband_ε2_from_800_to_2500_nm": 25}, "structure": {"cell": {"a": 4.779, "c": 10.56}, "sites": [["Ba", "2g", 0, 0.5, 0.2469], ["Ir", "1a", 0, 0, 0], ["Pt", "1b", 0.5, 0.5, 0], ["Pt", "2g", 0, 0.5, 0.6207], ["Sb", "1c", 0.5, 0.5, 0.5], ["Sb", "1d", 0, 0, 0.5], ["Sb", "2g", 0, 0.5, 0.8807]], "relaxed_in": "r²SCAN", "starting_structure": "a calculated one from the Alexandria database"}, "ground_state": {"method": "r²SCAN", "program": "dft", "energy_above_hull_meV_per_atom": 54, "magnetic_order": "none"}, "notes_on_the_results": {"notes": ["The free electrons' plasma energy is 4.10 eV (4.8 across c and 1.9 along c). The plasmon is given for light polarised across c, where the crystal conducts best. That polarisation's ε₁ first rises through zero at 2.89 eV, but with an ε₂ of 8.5 that is too damped to count as a plasmon. The lowest zero that is sharp, or has little loss, is the plasmon at 12.52 eV.", "Up to 8 eV, the mean ε₂ of the transitions between bands has a local peak of 8.7 at 5.5 eV. For light polarised across c, the ε₂ of the transitions between bands is already over 1 at 0.3 eV, the lowest energy that is looked at, so no onset is given. A clear window, in which it stays under 1 just above the plasmon, is looked for only where the plasmon lies under 5 eV.", "At 633 nm, depending on the polarisation, it reflects 52% across c and 46% along c, a contrast of 5 points by the unrounded values.", "The absorption of a small sphere of it in water has no strong, clear peak between 0.5 and 5 eV. The sphere's plasmon needs ε₁ near −3.5 and a small ε₂.", "From 6.34 eV to 7.39 eV, ε₁ is negative for one polarisation and positive for another, and that is the widest of several such stretches. But to count as hyperbolic it has to be larger in size than ε₂ in both, and no such range is 0.05 eV wide. Within that stretch it comes nearest at 6.74 eV, where ε is −0.82 + 5.9i across c and 0.83 + 5.9i along c."]}, "run_times": {"this_property": ["r²SCAN single point with independent-particle optics (10 atoms, 256 k-points, 128-point k-mesh for the optics, 176 bands, k·p interpolation between the k-points): 2.6 min on 4 vCPUs (AMD EPYC)."]}}